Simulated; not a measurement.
{"formula": "La2ZnMnO6", "space_group": "C2/m", "property": "magnetocrystalline anisotropy and orbital moments", "method": {"name": "r²SCAN with spin–orbit coupling, in the projected form, by second variation", "program": "dft", "known_error": "On insulators with first-row d³ or high-spin d⁵ ions in our tests, it missed the measured anisotropy by up to 0.35 meV per magnetic atom. On eight of those in the DFT code, second variation missed by up to 0.13 meV, which was half of that crystal's measured value, and gave the wrong sign for one with a tiny anisotropy. r²SCAN has no unique form for spins that can tilt. On 60 random magnets with small cells, in the DFT code but with older PAW data and coarser k-meshes, the spin–orbit part in its multicollinear form, which we trust less, differed from the projected form's by a median of 21%, and had the other sign for 6. In the projected form, second variation came within 10% of self-consistent runs for 56 of the 58 of those that had both."}, "notes": ["These values belong to the calculated collinear order, which may well not be the real one, and another order would have others.", "Spin–orbit coupling is added to the collinear state by second variation. In r²SCAN the spin moments within atomic spheres are Mn ±2.50 μB. This calculation leaves out the U, so its moments and gap differ from the ground state's. Without spin–orbit coupling, and on a rough k-mesh, the gap is about 2.6 eV.", "The anisotropy is for 0 K, and includes the dipolar energy. We haven't tested the orbital moments against measurements.", "The remaining notes are on the crystal's structure and ground state.", "In our tests on oxides, the gap in r²SCAN with a U missed measured ones by 0.5 eV on average, and was about as often too wide as too narrow.", "r²SCAN+U can choose the wrong magnetic order, or give one to a crystal that really has none."], "values": {"anisotropy_constant_MJ_per_m3": 0.037, "anisotropy_energy_meV_per_magnetic_atom": 0.027, "easy_axis": "[−0.61 1 −0.58]", "hard_axis": "[0.06 0.05 1]", "direction_is_clear_of_the_known_error": false, "orbital_moments_μB": {"spins along [−0.61 1 −0.58]": {"Mn": -0.014}, "spins along [0.82 1 0.66]": {"Mn": -0.014}}}, "structure": {"cell": {"a": 9.515, "b": 5.475, "c": 5.561, "beta": 125.34}, "sites": [["La", "4i", 0.2497, 0, 0.7436], ["Zn", "2a", 0, 0, 0], ["Mn", "2d", 0, 0.5, 0.5], ["O", "4i", 0.2608, 0, 0.185], ["O", "8j", 0.0417, 0.2579, 0.3035]], "relaxed_in": "r²SCAN+U (U = 1.7 eV on Mn)", "starting_structure": "a calculated one from the Alexandria database"}, "ground_state": {"method": "r²SCAN+U", "program": "dft", "energy_above_hull_meV_per_atom": 0, "magnetic_order": "antiferromagnetic"}, "notes_on_the_results": {"notes": ["In the calculated order, spins are opposed in 2/3 of the Mn–Mn pairs at 5.48 Å and in half at 5.52 Å. The real crystal's pattern can be another.", "The easiest direction comes out as [−0.61 1 −0.58]. Spins along [0.82 1 0.66] cost 0.0273 meV per magnetic atom more, and along [0.06 0.05 1], the hardest, 0.0323. The barrier between the first two is K = 0.0370 MJ/m³, to within about 0.0003 from the k-points and their smearing. K is less than semilocal functionals usually miss by in an insulator, so which direction is easier isn't settled. The order has less symmetry than the crystal, and this is for the domain whose spins are reversed by the shortest step along [110] and kept by that along [1 −1 0].", "In meV per magnetic atom, the energy along [0.82 1 0.66] less that along [−0.61 1 −0.58] is made of +0.0078 from spin–orbit coupling in second variation and +0.0195 from the dipolar fields between the atoms (without a sample's shape). Half the change in each element's spin–orbit energy is La +0.0031, Zn +0.0000, Mn +0.0048, O −0.0002. That splits what two elements cause together equally between them, and would add up to the first part if second order were exact.", "Orbital moments are means over a site's atoms, projected on orthogonalised (Löwdin) atomic orbitals, in second variation, and positive where parallel to the atom's spin.", "The dipolar part is summed over the spin density of the run without spin–orbit coupling. It leaves out each atom's field on itself, taking an atom to be all the points that lie nearest to it. With touching spheres as the atoms, it would be +0.0196 meV per magnetic atom, in place of +0.0195.", "In its projected form, r²SCAN sees the spin density only along the direction that is being tested, so a tilt of the spins away from that direction has no exchange field.", "The finest k-mesh has 384 points, with a smearing of 0.05 eV. The directions are compared by their free energies at that smearing. The PAW data and the cutoff, of 594 eV, are the defaults of the DFT code."]}, "run_times": {"this_property": ["r²SCAN single point (20 atoms, 48 k-points, spin-polarised): 45 s on 4 vCPUs (Intel Xeon).", "NumPy and SciPy, dipolar sum over the spin density: 15 s on 4 vCPUs (Intel Xeon).", "r²SCAN single point with force-theorem magnetic anisotropy, continued from the converged state (20 atoms, 48 k-points, 384-point k-mesh for the non-self-consistent bands, spin-polarised): 14 min on 4 vCPUs (Intel Xeon).", "Together these used 59 vCPU-minutes."]}}